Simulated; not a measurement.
{"formula": "W7MoSe16", "space_group": "P-6m2", "property": "core-level binding energy in X-ray photoemission", "of": {"line": "W 4f7/2"}, "method": {"name": "HSE06 without the valence electrons' spin–orbit coupling, with a core electron taken out of one atom in a supercell of 72 atoms, and the valence electrons relaxed (ΔSCF)", "program": "dft", "known_error": "In our tests without moments, this calculation in HSE06 put 15 measured lines of elements past Ti too low by 0.4 to 2.8 eV, so only differences between one element's crystals should be set against measurements."}, "notes": ["The hole leaves the supercell charged. The DFT code adds 0.14 eV for its periodic images, with the electrons' permittivity of 6.4 to 14.6 that it gives in r²SCAN.", "Counted from the valence band's top, an energy tells as much of that top as of the atom's charge, and a spectrum that is counted from the Fermi level would lie higher.", "The sites of W are numbered as the structure lists them, and a value without a site is the mean over its atoms.", "The energies are the calculation's own, with no measured line to set their scale. In the supercell, the DFT code's search for a lower state of the electrons was off. Satellites, vibrations and surfaces are left out."], "caution": "The crystal's structure or ground state is in some doubt; see the notes after the results.", "values": {"binding_energy_from_the_valence_band_top_eV": 31.59, "binding_energy_from_the_valence_band_top_by_site_eV": {"W1": 31.57, "W2": 31.57, "W3": 31.6}, "counted_from": "the valence band's top"}, "structure": {"cell": {"a": 6.602, "c": 13.143}, "sites": [["W", "1a", 0, 0, 0], ["W", "3j", 0.5, 0.5, 0], ["W", "3k", 0.8327, 0.1673, 0.5], ["Mo", "1d", "1/3", "2/3", 0.5], ["Se", "2g", 0, 0, 0.3737], ["Se", "2h", "1/3", "2/3", 0.1267], ["Se", "6n", 0.5001, 0.4999, 0.3734], ["Se", "6n", 0.8333, 0.1667, 0.1267]], "relaxed_in": "r²SCAN+rVV10", "starting_structure": "an ordered model of a disordered alloy, made by putting other elements into a structure from the Materials Project or the Crystallography Open Database and relaxing it with the learned potential PET-OMat"}, "ground_state": {"method": "r²SCAN+rVV10", "program": "dft", "energy_above_hull_meV_per_atom": 0, "magnetic_order": "none"}, "notes_on_the_results": {"notes": ["The same calculation in plain r²SCAN gives a mean of 32.35 eV. Part of that difference is the core's own, and alike in all of the element's crystals.", "The remaining notes are on the crystal's structure and ground state.", "At its size, the gap in r²SCAN+rVV10 is typically 20 to 40% too narrow, by our tests, and can be under half the real one."]}, "run_times": {"this_property": ["HSE06 single point (24 atoms, 24 k-points): 63 s on 16 vCPUs (AMD EPYC).", "r²SCAN DFPT permittivity and Born charges with their ground state (24 atoms, 81 k-points, further k-points of its own for the field's response): 64 s on 16 vCPUs (AMD EPYC).", "pydefect, image-charge correction: 2 s on 4 vCPUs (AMD EPYC).", "HSE06 ΔSCF core-level binding energy from a ground state and a spin-polarised core-hole run, 3 runs (72 atoms, 2×2×2 k-mesh): 70 to 86 min each on 32 vCPUs (Intel Xeon), summing to 3.9 h.", "r²SCAN+rVV10 single point (24 atoms, 24 k-points): 23 s on 4 vCPUs (AMD EPYC).", "r²SCAN single point (24 atoms, 24 k-points): 16 s on 4 vCPUs (AMD EPYC).", "r²SCAN ΔSCF core-level binding energy from a ground state and a spin-polarised core-hole run, 3 runs (72 atoms, 2×2×2 k-mesh): 3.5 to 5.6 min each on 16 vCPUs (AMD EPYC), summing to 14 min.", "Together these used 130 vCPU-hours."]}}